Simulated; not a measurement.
{"formula": "ScHfRuRh", "space_group": "P4mm", "property": "relaxed structure and formation energy", "method": {"name": "r²SCAN", "program": "dft", "known_error": "On alloys and other crystals with few anions or none in our tests, it missed measured formation enthalpies by 0.05 eV per atom and volumes by 1.5% on average. Its competing phases and elements may have used any of our builds. Put on one zero, their energies agreed within 0.13 meV per atom in nine of ten, but about one magnetic run in fifty ended in another state."}, "notes": ["A learned potential took the relaxation's first steps, and DFT finished it. No distortion of lower symmetry was looked for, except any that an order of spins or orbitals brings, so the crystal may be unstable against one.", "The values with spin–orbit coupling rest on a further run, with no atom moved. All the others leave it out.", "The hull is built from a list of measured and predicted phases of these elements, in the same method. Most of those were relaxed by a learned potential and then loosely by DFT, which in a few left the potential's cell as it was.", "In our tests the cohesive energies of 22 transition metals missed by 0.4 eV per atom on average, and a compound carries its elements' errors in proportion.", "The states at the Fermi level are averaged over about 0.1 eV.", "The formation energy is relative to hcp Sc (ferromagnetic in r²SCAN, unlike the real metal; the moments lower that metal by about 40 meV per Sc atom), hcp Hf, hcp Ru and fcc Rh.", "Our list of phases has no other structure of this formula, so none was compared."], "structure": {"cell": {"a": 3.231, "c": 6.426}, "sites": [["Sc", "1a", 0, 0, 0], ["Hf", "1a", 0, 0, 0.4923], ["Ru", "1b", 0.5, 0.5, 0.2525], ["Rh", "1b", 0.5, 0.5, 0.7432]], "relaxed_in": "r²SCAN", "before_relaxation": {"source": "a calculated one from the Alexandria database", "space_group": "P4mm", "cell": {"a": 3.255, "c": 6.417}, "sites": [["Sc", "1a", 0, 0, 0], ["Hf", "1a", 0, 0, 0.4951], ["Ru", "1b", 0.5, 0.5, 0.2535], ["Rh", "1b", 0.5, 0.5, 0.7437]]}}, "values": {"formation_energy_eV_per_atom": -0.936, "energy_above_hull_meV_per_atom": 33, "cohesive_energy_eV_per_atom": 6.47, "band_gap_eV": 0.0, "states_at_fermi_level_per_eV_per_atom": 0.28, "unenhanced_sommerfeld_coefficient_mJ_per_K2_per_mol_of_atoms": 0.66, "density_g_per_cm3": 10.58, "volume_Å3_per_atom": 16.77, "magnetic_order": "none", "formation_energy_with_spin_orbit_eV_per_atom": -0.939, "band_gap_with_spin_orbit_eV": 0.0, "states_at_fermi_level_with_spin_orbit_per_eV_per_atom": 0.28, "dimensions_of_bonding": 3, "is_polar": true, "nearest_neighbours_Å": {"Hf–Ru": 2.76, "Hf–Rh": 2.8, "Sc–Ru": 2.8}, "neighbours": {"Sc": "4 Ru at 2.80 Å, 4 Rh at 2.82 Å, 2 Hf at 3.16 and 3.26 Å and 4 Sc at 3.23 Å", "Hf": "4 Ru at 2.76 Å, 4 Rh at 2.80 Å, 2 Sc at 3.16 and 3.26 Å and 4 Hf at 3.23 Å", "Ru": "4 Hf at 2.76 Å, 4 Sc at 2.80 Å, 2 Rh at 3.15 and 3.27 Å and 4 Ru at 3.23 Å", "Rh": "4 Hf at 2.80 Å, 4 Sc at 2.82 Å, 2 Ru at 3.15 and 3.27 Å and 4 Rh at 3.23 Å"}, "lowest_mixture_of_other_formulas": [{"formula": "HfRu", "space_group": "Pm-3m", "share_of_atoms": 0.5, "formation_energy_eV_per_atom": -0.864, "structure_is_from": "the Materials Project"}, {"formula": "ScRh", "space_group": "Pm-3m", "share_of_atoms": 0.5, "formation_energy_eV_per_atom": -1.075, "structure_is_from": "the Materials Project"}], "energy_above_that_mixture_meV_per_atom": 33}, "notes_on_the_results": {"notes": ["No lower state came from starting with parallel spins.", "Its electrons could fill whole bands, but these overlap the next by at least 0.76 eV."]}, "run_times": {"relaxation_and_ground_state": ["The learned potential PET-MAD, first guess at the structure, which DFT may not use (4 atoms): 11 s on 4 vCPUs (AMD EPYC).", "r²SCAN single point, 4 runs (4 atoms): from 7 s (486 k-points, light settings) to 13 s (486 k-points, spin-polarised, light settings) on 4 vCPUs (AMD EPYC), summing to 39 s.", "r²SCAN relaxation (4 atoms, 512 k-points, 6 steps): 11 s on 4 vCPUs (AMD EPYC).", "r²SCAN relaxation (4 atoms, 3,150 k-points, 6 steps): 22 s on 16 vCPUs (AMD EPYC).", "r²SCAN single point with band energies (4 atoms, 648 k-points, bands at 277 k-points): 15 s on 4 vCPUs (AMD EPYC).", "r²SCAN single point with density of states (4 atoms, 1,944 k-points): 24 s on 4 vCPUs (AMD EPYC).", "r²SCAN+SOC single point with density of states (4 atoms, 1,944 k-points): 19 s on 16 vCPUs (AMD EPYC).", "Together these used 18 vCPU-minutes."]}}